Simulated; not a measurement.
{"formula": "CaAu4Si2", "space_group": "Cmmm", "property": "electric field gradients and quadrupole couplings", "method": {"name": "r²SCAN", "program": "dft", "known_error": "These runs use's own PAW data, which differ from the ground state's."}, "notes": ["The gradients are for atoms at rest. Vzz is the tensor's principal value of largest size. A coupling is the size of eQVzz/h, for the isotope's tabulated quadrupole moment Q (Stone, IAEA, INDC(NDS)-0833, 2021). A site's number counts its element's sites in the structure's order.", "Spin–orbit coupling is left out, which can move the gradients at and beside Au. In our tests it moved some heavy elements' by next to nothing, and Bi's in Bi₂Se₃ by over half."], "caution": "Some of these results are doubtful; see the notes after them.", "structure": {"cell": {"a": 4.378, "b": 13.425, "c": 4.427}, "sites": [["Ca", "2a", 0, 0, 0], ["Au", "4i", 0, 0.3294, 0], ["Au", "4j", 0, 0.174, 0.5], ["Si", "4j", 0, 0.4118, 0.5]], "relaxed_in": "r²SCAN", "starting_structure": "a calculated one, made by putting other elements into a structure from the Materials Project or the Crystallography Open Database and relaxing it with the learned potential PET-OMat"}, "values": {"sites": {"Ca": {"Vzz_1e21_V_per_m2": -1.07, "asymmetry": 0.62, "isotope": "43Ca", "quadrupole_coupling_size_MHz": 1.05, "highest_NQR_line_MHz": 0.216}, "Au1": {"Vzz_1e21_V_per_m2": -11.2, "asymmetry": 0.41, "Vzz_axis": "along c", "isotope": "197Au", "quadrupole_coupling_size_MHz": 148, "highest_NQR_line_MHz": 76.2}, "Au2": {"Vzz_1e21_V_per_m2": -11.8, "asymmetry": 0.39, "Vzz_axis": "along a", "isotope": "197Au", "quadrupole_coupling_size_MHz": 156, "highest_NQR_line_MHz": 79.9}, "Si": {"Vzz_1e21_V_per_m2": 0.86, "asymmetry": 0.05}}}, "ground_state": {"method": "r²SCAN", "program": "dft", "energy_above_hull_meV_per_atom": 0, "magnetic_order": "none"}, "notes_on_the_results": {"notes": ["By Löwdin's projections in the DFT code, Au1's d orbitals hold 9.68 electrons, and dxy + dx²−y² − (dxz + dyz)/2 − dz² is +0.09, with z along the axis of Vzz; Au2's d orbitals hold 9.66 electrons, and dxy + dx²−y² − (dxz + dyz)/2 − dz² is +0.08, with z along the axis of Vzz. These counts move charge from anions to cations, so they compare only between sites with like neighbours, and to about 0.03 electron. A positive imbalance makes Vzz more positive, but uneven p orbitals, which aren't counted, often outweigh it.", "The gradient at Au1 and Au2 is less sure than the known error says. Those of linear gold(I) were 11 to 38% too small, and those of square-planar gold(III) up to 1.9 mm/s off, most of all where the measured one is near zero.", "At Ca and Si, a coarser mesh of k-points may change the gradient by up to a quarter, or by 0.04 × 10²¹ V/m² where it is small."]}, "run_times": {"this_property": ["r²SCAN single point with electric field gradients (7 atoms, 3,300 k-points): 2.6 min on 4 vCPUs (Intel Xeon).", "r²SCAN single point with electric field gradients on a coarser k-mesh as a check (7 atoms, 1,536 k-points): 44 s on 4 vCPUs (Intel Xeon).", "r²SCAN single point (7 atoms, 672 k-points): 31 s on 4 vCPUs (AMD EPYC).", "Together these used 15 vCPU-minutes."]}}